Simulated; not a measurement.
{"formula": "LiC5H3O4N2·H2O", "space_group": "P1", "property": "dielectric response", "method": {"name": "r²SCAN perturbation theory for the field, and r²SCAN+rVV10 finite displacements for the vibrations, at 0 K", "program": "dft"}, "notes": ["Harmonic stretches of bonds to H lie several per cent above the real ones.", "Any group that turns in the real crystal, and would add to the static permittivity, is held here in one orientation.", "The indices and the reflectance, at normal incidence, hold well below the gap and above the vibrations, and the polarisability is by Clausius and Mossotti's relation. A single permittivity is a mean over directions, and the single index and the reflectance follow from the mean electronic permittivity. The principal indices are listed lowest first, and the birefringence is their spread.", "Tensors have x along a and y in the plane of a and b, and a Born tensor is that of the atom at its site's listed position, with a row for each direction of the field. An element's sites are numbered in the structure's order.", "The listed frequencies are harmonic, at Γ and transverse, with each degenerate set given once. Stability away from Γ wasn't calculated.", "The static permittivity is for a cell that keeps its shape, so it leaves out any part from a piezoelectric strain.", "The remaining notes are on the crystal's structure and ground state.", "The gap in r²SCAN+rVV10 is typically 20 to 30% too narrow, by our tests."], "values": {"static_permittivity": 4.04, "electronic_permittivity": 2.69, "ionic_permittivity": 1.35, "refractive_index": 1.64, "principal_refractive_indices": [1.423, 1.718, 1.762], "birefringence": 0.339, "reflectance_below_the_gap": 0.059, "electronic_polarisability_Å3_per_formula_unit": 14.1, "static_permittivity_tensor": [[3.71, 0.42, -0.44], [0.42, 3.67, 0.6], [-0.44, 0.6, 4.75]], "electronic_permittivity_tensor": [[2.64, 0.43, -0.16], [0.43, 2.53, 0.3], [-0.16, 0.3, 2.91]], "born_charges_e": [{"site": "Li", "mean": 1.2, "tensor": [[1.09, 0.12, -0.05], [0.03, 1.01, 0.17], [-0.13, -0.02, 1.5]]}, {"site": "C1", "mean": 1.7, "tensor": [[1.96, 0.66, -0.77], [0.59, 1.15, 0.08], [-1.01, -0.1, 2.0]]}, {"site": "C2", "mean": 1.73, "tensor": [[1.28, 0.64, -0.2], [0.8, 1.47, 0.71], [0.2, 1.02, 2.43]]}, {"site": "C3", "mean": 0.51, "tensor": [[0.27, -0.08, -0.22], [-0.28, 0.07, 0.26], [-0.66, -0.13, 1.19]]}, {"site": "C4", "mean": -0.67, "tensor": [[-0.56, -0.31, -0.11], [-0.5, -0.79, -0.29], [-0.5, -0.62, -0.66]]}, {"site": "C5", "mean": 1.71, "tensor": [[1.79, 0.71, -0.6], [0.83, 1.4, 0.42], [-0.46, 0.59, 1.95]]}, {"site": "O1", "mean": -1.45, "tensor": [[-1.73, -0.62, 0.65], [-0.55, -1.17, 0.17], [0.64, 0.11, -1.46]]}, {"site": "O2", "mean": -1.35, "tensor": [[-1.55, -0.34, 0.83], [-0.35, -0.82, 0.23], [0.84, 0.34, -1.67]]}, {"site": "O3", "mean": -1.2, "tensor": [[-1.01, -0.11, 0.24], [-0.05, -1.0, -0.12], [0.13, -0.07, -1.59]]}, {"site": "O4", "mean": -1.47, "tensor": [[-0.93, -0.34, -0.19], [-0.37, -1.23, -0.89], [-0.31, -0.92, -2.24]]}, {"site": "O5", "mean": -1.31, "tensor": [[-1.02, -0.17, 0.16], [-0.28, -1.13, -0.48], [-0.04, -0.63, -1.78]]}, {"site": "N1", "mean": -1.11, "tensor": [[-1.01, -0.3, 0.48], [-0.34, -0.81, -0.14], [0.44, -0.23, -1.52]]}, {"site": "N2", "mean": -1.03, "tensor": [[-1.13, -0.65, -0.02], [-0.27, -0.72, -0.54], [0.88, 0.27, -1.25]]}, {"site": "H1", "mean": 0.63, "tensor": [[0.43, 0.02, -0.36], [0.02, 0.34, -0.16], [-0.24, -0.15, 1.13]]}, {"site": "H2", "mean": 0.65, "tensor": [[0.93, 0.56, 0.08], [0.49, 0.87, -0.01], [0, -0.03, 0.15]]}, {"site": "H3", "mean": 0.63, "tensor": [[0.71, 0.27, 0.05], [0.31, 0.6, 0.13], [0.24, 0.18, 0.58]]}, {"site": "H4", "mean": 0.67, "tensor": [[0.35, -0.01, 0.01], [-0.04, 0.59, 0.48], [-0.06, 0.41, 1.06]]}, {"site": "H5", "mean": 0.17, "tensor": [[0.14, -0.04, 0.01], [-0.04, 0.18, -0.01], [0.02, 0, 0.18]]}], "infrared_active_frequencies_cm-1": [93, 110, 128, 144, 162, 195, 215, 223, 240, 263, 281, 364, 394, 424, 458, 466, 528, 547, 573, 579, 624, 663, 703, 744, 757, 786, 790, 810, 864, 895, 923, 952, 1030, 1069, 1143, 1257, 1334, 1393, 1440, 1469, 1533, 1632, 1636, 1668, 1703, 1741, 3119, 3219, 3222, 3393, 3557], "permittivity_that_each_adds": [0.01, 0.01, 0.08, 0.05, 0.04, 0.08, 0.02, 0.02, 0.01, 0.03, 0.06, 0.04, 0.01, 0.12, 0.08, 0.04, 0.01, 0.04, 0.03, 0.1, 0.02, 0.01, 0.01, 0.0, 0.03, 0.03, 0.02, 0.01, 0.0, 0.03, 0.03, 0.0, 0.0, 0.0, 0.0, 0.0, 0.0, 0.04, 0.01, 0.02, 0.01, 0.0, 0.07, 0.01, 0.0, 0.05, 0.02, 0.01, 0.02, 0.01, 0.01], "other_optical_frequencies_cm-1": [], "highest_polar_longitudinal_frequency_cm-1": 3571}, "structure": {"cell": {"a": 4.912, "b": 5.221, "c": 6.661, "alpha": 88.79, "beta": 78.18, "gamma": 78.93}, "sites": [["Li", "1a", 0.0007, 0.0003, 0.0029], ["C", "1a", 0.3885, 0.2966, 0.741], ["C", "1a", 0.6463, 0.2141, 0.387], ["C", "1a", 0.7614, 0.5241, 0.6031], ["C", "1a", 0.8115, 0.4026, 0.4173], ["C", "1a", 0.9214, 0.7272, 0.6542], ["O", "1a", 0.1267, 0.7713, 0.5199], ["O", "1a", 0.1964, 0.2592, 0.8818], ["O", "1a", 0.3054, 0.7877, 0.1178], ["O", "1a", 0.6753, 0.0913, 0.2235], ["O", "1a", 0.8339, 0.8317, 0.8277], ["N", "1a", 0.4446, 0.1701, 0.5542], ["N", "1a", 0.5569, 0.4699, 0.7596], ["H", "1a", 0.232, 0.7457, 0.2608], ["H", "1a", 0.3216, 0.0331, 0.5415], ["H", "1a", 0.4466, 0.8915, 0.1306], ["H", "1a", 0.5104, 0.5739, 0.8962], ["H", "1a", 0.9727, 0.4434, 0.2906]], "relaxed_in": "r²SCAN+rVV10", "starting_structure": "a measured one from the Crystallography Open Database"}, "ground_state": {"method": "r²SCAN+rVV10", "program": "dft", "energy_above_hull_meV_per_atom": 84, "magnetic_order": "none"}, "notes_on_the_results": {"notes": ["Light that passes straight through the layers has indices of 1.718 and 1.762, which differ by 0.044.", "For a field straight across the layers the static permittivity is 2.97. Of the 1.35 that the ions add to the mean permittivity, 0.12 comes from the vibration at 424 cm⁻¹ (kinetic energy 44% Li and 35% O). The polar vibrations' mean frequency, weighted by what each adds and taken over inverse squares, is 287 cm⁻¹. That leaves out those under 128 cm⁻¹, which together add only 0.02.", "The lowest optical vibration's kinetic energy is 70% O and 21% C, and the highest one's 94% H."], "on_the_method": {"known_error": "In our tests against measurements, in r²SCAN, electronic permittivities of main-group and closed-shell compounds were typically 4% too high (65 crystals), and static ones under 20 were 4% off (85, mostly measured at room temperature), but no tested crystal was molecular or hydrogen-bonded."}}, "run_times": {"this_property": ["r²SCAN+rVV10 finite-difference Γ-point phonons with their ground state (18 atoms, 60 k-points): 1.8 min on 16 vCPUs (AMD EPYC).", "r²SCAN DFPT permittivity and Born charges with their ground state (18 atoms, 60 k-points, further k-points of its own for the field's response): 13 s on 16 vCPUs (AMD EPYC).", "Together these used 33 vCPU-minutes."]}}